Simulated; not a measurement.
{"material": "amorphous SiO₂/largely crystalline HfO₂ with an oxide layer of 75% In and 25% Ca", "family": "dipole layers between amorphous silica and largely crystalline hafnia", "design": {"dopant": "Ca", "codopant": "In", "share": 75}, "added_cations_1e14_per_cm2": {"Ca": 1.81, "In": 5.44}, "method": "Learned potentials made this structure. NEP89 quenched the two films, and PET-MAD relaxed them, and then, with every mass set to 25 u, melted the middle of the stack at 5000 K, held it at 3200 K for 4.5 ps, cooled it to 1400 K in 9 ps and then to 100 K, and relaxed it. r²SCAN at 500 eV (PAW, Γ point, dipole correction) then relaxed it for up to 12 steps, towards 0.12 eV/Å. Atoms tagged 0 stayed where the potentials put them, and those tagged 2 moved as one body. The undoped stacks' and crystalline oxides' values were calculated beforehand in the DFT code, with the same PAW files. A threshold shift is the vacuum step of a blank, which is the same stack with a layer of HfO₂, less this stack's.", "check_against_measurements": "This method missed its check: for six elements, differences between mean shifts were 0.32 V off, where 0.25 was allowed and predicting no change gives 0.44. That supports a large change's direction, and not its size. The other quantities are unchecked. No measured shift was compared for Ca. No measured shift was compared for In.", "limits": "There is no silicon channel, gate metal or fixed charge, and the layer was put at the interface by hand. The potentials have no explicit long-range electrostatics. PET-MAD's energies favour large dipoles more than r²SCAN's do, so it probably exaggerates differences between layers. The slab's free faces can set its gap. The melt's height is fixed by an assumed volume for each oxide, which the added thickness mostly repeats.", "note": "This is one small glass. Its step scatters from glass to glass by 0.6 to 1.2 V, depending on the layer, so only the mean of many is a prediction. A state's shares are as the DFT code divides it among the atoms, and another division would give other shares.", "zero_of_the_shifts": "The blank only adds HfO₂ to HfO₂, which should shift nothing, yet its vacuum step lies 0.26 ± 0.05 V from that of the stack with no layer, for an unknown cause. So the zero of these shifts is unsure by about that much, and those from the blank were mostly more negative than the measured ones.", "threshold_shift_of_all_cells_V": {"mean": -0.485, "standard_error": 0.079, "cells": 127, "mean_from_the_stack_with_no_layer": -0.219}, "r2SCAN": {"vacuum_step_hafnia_less_silica_eV": -1.183, "slab_gap_eV": 3.175, "highest_filled_state_shares": {"O": 0.94, "Si": 0.0, "Hf": 0.03, "In": 0.02, "Ca": 0.01}, "lowest_empty_state_shares": {"O": 0.56, "Si": 0.05, "Hf": 0.03, "In": 0.35, "Ca": 0.01}, "threshold_shift_V": 0.267, "largest_force_left_eV_per_angstrom": 0.046, "dopants": {"Ca": {"effective_coordination_number": 5.49, "oxygen_bond_angstrom": 2.412, "share_of_its_oxygens_on_Si": 0.17, "share_of_its_oxygens_on_Hf": 0.83}, "In": {"effective_coordination_number": 4.33, "oxygen_bond_angstrom": 2.101, "share_of_its_oxygens_on_Si": 0.33, "share_of_its_oxygens_on_Hf": 0.71}}, "Si_O_Si_bridges": 43, "oxygens_on_one_Si": 10, "O_O_bonds": 0}, "structure_from_the_learned_potentials": {"cell_angstrom": [10.5, 10.5, 29.0], "elements": "O O O O O O O O O O Si O O Si O Si O Si Si Si O O Si O Si Si O O O O O O O O O Si Si Si Si O O O O Si Si Si Si O O O O O O Si O Si Si Si O Si Si O O O Si O O O O O O O O O Hf O O Hf O O O O Hf Hf O Hf Hf O O O O O O O Hf Hf Hf O O O Hf O O O O Hf O O O O O Hf Hf O O O O Hf O O O Hf Hf O O Hf Hf O O O Hf O Hf O O Hf Hf O Hf O Hf O O O O O O In O O In In O Ca O In O In In Ca O O O", "tags": "1111110101100110011011001100011111101000000011001010110101000101010000002122121222221111211211111221122111122212122222112121221122222111112122111111111111111111111", "positions_angstrom": [[1.787, 4.697, 11.931], [7.579, 0.632, 12.287], [9.74, 10.243, 10.994], [1.516, 0.457, 9.879], [9.796, 4.636, 11.084], [2.584, 2.296, 16.514], [4.453, 9.65, 6.841], [7.688, 10.313, 17.874], [8.537, 1.467, 6.392], [9.08, 7.135, 10.851], [2.277, 5.969, 10.988], [7.376, 3.233, 5.079], [0.946, 4.693, 7.081], [4.09, 2.473, 12.547], [5.751, 10.406, 10.53], [6.876, 3.673, 9.003], [5.668, 2.308, 6.604], [6.074, 0.097, 12.09], [1.79, 2.005, 10.321], [7.638, 4.477, 6.12], [7.234, 4.593, 10.271], [6.968, 2.099, 9.508], [7.037, 1.801, 5.865], [3.736, 7.984, 8.9], [3.623, 1.57, 15.378], [0.014, 10.33, 9.59], [4.227, 7.091, 6.493], [0.634, 2.072, 6.673], [2.06, 8.692, 6.974], [9.916, 3.697, 16.154], [2.464, 7.107, 12.111], [3.603, 5.698, 10.099], [9.788, 0.775, 13.571], [0.604, 2.388, 11.35], [10.452, 3.697, 13.546], [10.15, 5.696, 7.105], [8.846, 7.345, 12.452], [1.544, 3.213, 7.41], [5.978, 0.838, 9.252], [6.539, 0.26, 5.488], [0.088, 8.867, 8.807], [5.784, 6.479, 8.47], [7.687, 3.846, 7.618], [4.573, 2.698, 7.73], [5.762, 7.561, 12.593], [4.669, 6.85, 9.622], [0.469, 8.68, 7.225], [9.09, 5.178, 5.98], [5.363, 7.282, 11.039], [5.279, 3.87, 8.645], [5.858, 9.165, 12.81], [10.352, 9.984, 6.449], [3.181, 2.269, 11.186], [9.053, 10.418, 12.459], [9.738, 0.863, 8.58], [0.373, 3.83, 12.034], [5.798, 6.813, 6.863], [9.948, 5.964, 10.129], [4.536, 1.378, 8.686], [9.944, 0.983, 6.979], [3.575, 8.362, 7.311], [8.771, 8.876, 12.922], [6.461, 5.6, 6.034], [4.993, 3.842, 12.65], [6.073, 9.755, 6.704], [5.067, 1.182, 12.688], [9.519, 5.755, 8.598], [6.605, 8.215, 6.552], [3.15, 3.108, 7.07], [6.627, 10.364, 8.12], [1.504, 2.949, 8.998], [10.481, 7.232, 6.708], [4.658, 1.337, 22.103], [1.511, 0.187, 18.059], [1.156, 8.058, 23.493], [1.153, 9.312, 21.91], [6.359, 5.694, 16.322], [6.404, 5.474, 22.392], [5.106, 1.914, 15.89], [1.158, 6.587, 22.105], [6.404, 4.099, 23.863], [8.152, 9.314, 21.91], [9.905, 5.475, 22.393], [4.657, 2.807, 23.494], [6.387, 5.014, 20.08], [1.074, 4.284, 19.75], [6.39, 6.187, 18.291], [3.301, 7.894, 16.808], [8.155, 6.59, 22.103], [9.882, 9.74, 16.442], [4.946, 2.535, 18.581], [1.158, 4.061, 21.913], [1.084, 7.984, 18.324], [6.332, 10.305, 20.337], [1.449, 6.644, 13.754], [1.285, 9.41, 19.693], [3.159, 1.393, 18.423], [2.907, 1.659, 23.92], [2.905, 4.1, 23.871], [9.934, 10.23, 20.112], [8.406, 3.872, 19.696], [9.9, 1.66, 23.92], [2.907, 6.91, 23.921], [5.126, 7.65, 18.914], [8.119, 4.955, 18.044], [8.29, 5.071, 15.996], [2.412, 5.306, 14.933], [6.405, 9.35, 23.868], [8.156, 1.342, 22.094], [4.655, 6.589, 22.101], [4.66, 0.045, 18.107], [9.903, 0.224, 22.393], [4.45, 4.058, 19.749], [6.404, 6.908, 23.92], [9.905, 6.91, 23.919], [4.661, 9.313, 21.908], [4.652, 4.062, 21.912], [2.905, 0.224, 22.393], [2.963, 0.19, 20.206], [9.91, 5.283, 20.326], [1.154, 1.337, 22.11], [4.64, 9.36, 19.77], [4.657, 8.058, 23.492], [4.448, 5.305, 18.181], [2.906, 9.351, 23.862], [8.155, 2.808, 23.489], [6.437, 1.407, 17.488], [10.201, 2.952, 19.206], [8.155, 4.066, 21.907], [6.41, 1.657, 23.917], [8.154, 8.059, 23.494], [9.904, 4.102, 23.864], [6.408, 0.222, 22.392], [2.893, 5.402, 20.283], [2.655, 2.903, 19.639], [2.953, 6.83, 18.482], [8.217, 8.662, 16.584], [8.922, 6.866, 15.884], [1.155, 2.81, 23.497], [6.514, 8.986, 15.691], [2.906, 5.472, 22.397], [9.9, 9.352, 23.865], [1.615, 5.177, 18.0], [4.866, 7.056, 13.843], [3.307, 10.468, 15.385], [7.561, 2.281, 18.954], [7.804, 7.733, 18.42], [1.38, 9.144, 16.458], [1.604, 8.272, 14.648], [7.662, 4.121, 14.154], [4.547, 8.719, 15.381], [7.009, 4.448, 12.249], [7.262, 6.748, 12.707], [4.717, 4.914, 14.884], [10.005, 6.56, 13.225], [1.402, 4.102, 16.212], [3.263, 2.391, 13.978], [9.074, 2.417, 14.55], [8.071, 9.361, 19.733], [9.598, 1.191, 17.809], [7.891, 1.956, 16.218], [1.029, 6.318, 10.026], [2.914, 8.169, 20.01]]}, "structure_after_r2SCAN": {"cell_angstrom": [10.5, 10.5, 29.0], "elements": "O O O O O O O O O O Si O O Si O Si O Si Si Si O O Si O Si Si O O O O O O O O O Si Si Si Si O O O O Si Si Si Si O O O O O O Si O Si Si Si O Si Si O O O Si O O O O O O O O O Hf O O Hf O O O O Hf Hf O Hf Hf O O O O O O O Hf Hf Hf O O O Hf O O O O Hf O O O O O Hf Hf O O O O Hf O O O Hf Hf O O Hf Hf O O O Hf O Hf O O Hf Hf O Hf O Hf O O O O O O In O O In In O Ca O In O In In Ca O O O", "tags": "1111110101100110011011001100011111101000000011001010110101000101010000002122121222221111211211111221122111122212122222112121221122222111112122111111111111111111111", "positions_angstrom": [[1.828, 4.731, 11.894], [7.556, 0.614, 12.303], [9.687, 10.211, 10.951], [1.499, 0.443, 9.875], [9.829, 4.618, 11.111], [2.359, 2.326, 16.226], [4.453, 9.65, 6.841], [7.501, 10.294, 17.591], [8.537, 1.467, 6.392], [9.058, 7.111, 10.828], [2.291, 5.966, 10.89], [7.376, 3.233, 5.079], [0.946, 4.693, 7.081], [4.076, 2.52, 12.406], [5.755, 10.402, 10.518], [6.876, 3.673, 9.003], [5.668, 2.308, 6.604], [6.042, 0.112, 12.08], [1.788, 1.992, 10.292], [7.638, 4.477, 6.12], [7.286, 4.637, 10.208], [6.96, 2.106, 9.525], [7.037, 1.801, 5.865], [3.736, 7.984, 8.9], [3.45, 1.651, 15.128], [0.003, 10.321, 9.58], [4.227, 7.091, 6.493], [0.634, 2.072, 6.673], [2.06, 8.692, 6.974], [9.688, 3.624, 16.041], [2.485, 7.172, 11.928], [3.61, 5.658, 10.012], [9.827, 0.798, 13.461], [0.652, 2.394, 11.364], [10.585, 3.675, 13.587], [10.15, 5.696, 7.105], [8.817, 7.339, 12.424], [1.544, 3.213, 7.41], [5.978, 0.838, 9.252], [6.539, 0.26, 5.488], [0.088, 8.867, 8.807], [5.784, 6.479, 8.47], [7.687, 3.846, 7.618], [4.573, 2.698, 7.73], [5.708, 7.565, 12.556], [4.663, 6.838, 9.597], [0.469, 8.68, 7.225], [9.09, 5.178, 5.98], [5.369, 7.248, 11.001], [5.279, 3.87, 8.645], [5.766, 9.174, 12.756], [10.352, 9.984, 6.449], [3.22, 2.278, 11.038], [9.037, 10.402, 12.421], [9.738, 0.863, 8.58], [0.441, 3.838, 12.044], [5.798, 6.813, 6.863], [9.939, 5.933, 10.13], [4.536, 1.378, 8.686], [9.944, 0.983, 6.979], [3.575, 8.362, 7.311], [8.746, 8.868, 12.908], [6.461, 5.6, 6.034], [4.947, 3.895, 12.522], [6.073, 9.755, 6.704], [5.058, 1.242, 12.635], [9.519, 5.755, 8.598], [6.605, 8.215, 6.552], [3.15, 3.108, 7.07], [6.627, 10.364, 8.12], [1.504, 2.949, 8.998], [10.481, 7.232, 6.708], [4.424, 1.337, 21.746], [1.286, 0.205, 17.738], [0.922, 8.058, 23.136], [0.919, 9.312, 21.552], [6.252, 5.712, 16.022], [6.17, 5.474, 22.035], [4.903, 2.084, 15.66], [0.924, 6.587, 21.748], [6.17, 4.099, 23.505], [7.918, 9.314, 21.553], [9.671, 5.476, 22.035], [4.423, 2.807, 23.137], [6.144, 5.022, 19.752], [0.838, 4.288, 19.385], [6.196, 6.194, 17.986], [3.09, 7.966, 16.553], [7.921, 6.59, 21.745], [9.674, 9.796, 16.118], [4.738, 2.5, 18.336], [0.924, 4.061, 21.556], [0.819, 7.986, 17.984], [6.099, 10.315, 19.977], [1.463, 6.746, 13.57], [1.048, 9.406, 19.349], [2.946, 1.4, 18.112], [2.673, 1.659, 23.563], [2.671, 4.1, 23.514], [9.707, 10.239, 19.778], [8.192, 3.861, 19.4], [9.666, 1.661, 23.563], [2.673, 6.911, 23.563], [4.948, 7.643, 18.616], [7.926, 4.973, 17.779], [8.184, 5.111, 15.77], [2.319, 5.425, 14.797], [6.171, 9.351, 23.511], [7.922, 1.342, 21.737], [4.421, 6.589, 21.744], [4.444, 0.032, 17.745], [9.669, 0.224, 22.036], [4.217, 4.077, 19.393], [6.17, 6.908, 23.562], [9.671, 6.91, 23.561], [4.427, 9.314, 21.55], [4.418, 4.062, 21.554], [2.671, 0.225, 22.035], [2.741, 0.191, 19.857], [9.688, 5.307, 19.972], [0.92, 1.337, 21.752], [4.415, 9.352, 19.414], [4.423, 8.058, 23.135], [4.234, 5.297, 17.788], [2.672, 9.352, 23.504], [7.921, 2.808, 23.132], [6.231, 1.374, 17.208], [9.966, 2.922, 18.974], [7.921, 4.066, 21.55], [6.176, 1.658, 23.56], [7.92, 8.059, 23.136], [9.67, 4.102, 23.507], [6.174, 0.222, 22.035], [2.657, 5.422, 19.917], [2.424, 2.925, 19.286], [2.689, 6.809, 18.136], [8.048, 8.68, 16.29], [8.816, 6.899, 15.626], [0.921, 2.81, 23.14], [6.334, 9.019, 15.445], [2.672, 5.472, 22.04], [9.666, 9.352, 23.508], [1.358, 5.176, 17.633], [4.757, 7.038, 13.739], [3.182, 10.558, 15.1], [7.36, 2.288, 18.608], [7.629, 7.708, 18.104], [1.158, 9.204, 16.159], [1.571, 8.439, 14.339], [7.703, 4.11, 13.952], [4.358, 8.788, 15.165], [6.918, 4.523, 12.15], [7.226, 6.775, 12.683], [4.542, 4.867, 14.83], [10.006, 6.551, 13.155], [1.153, 4.082, 15.782], [3.123, 2.487, 13.74], [8.956, 2.386, 14.389], [7.845, 9.333, 19.416], [9.374, 1.216, 17.54], [7.662, 1.841, 15.903], [1.018, 6.273, 9.959], [2.681, 8.168, 19.642]]}, "run_times": ["melt and quench of 2 cells with the learned potential PET-MAD, 64 runs (163 atoms): 2,152 to 5,158 s each on 4 vCPUs (AMD EPYC, Intel Xeon).", "r²SCAN relaxation, 127 runs (163 atoms): 127 to 1,056 s each on 16 vCPUs (AMD EPYC, Intel Xeon).", "HSE06 single point, 4 runs (163 atoms): 449 to 488 s each on 16 vCPUs (AMD EPYC)."]}